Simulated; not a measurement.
{"formula": "Gd3SbO3", "space_group": "C2/m", "property": "relaxed structure and formation energy", "method": {"name": "r²SCAN", "program": "dft", "known_error": "On oxides and halides in our tests, it missed measured formation enthalpies by 0.07 eV per atom and volumes by 1% on average. Its competing phases and elements may have used one too. Put on one zero, their energies agreed within 0.13 meV per atom in nine of ten, but about one magnetic run in fifty ended in another state."}, "notes": ["A learned potential took the relaxation's first steps, and DFT finished it. No distortion of lower symmetry was looked for, except any that an order of spins or orbitals brings, so the crystal may be unstable against one.", "The values with spin–orbit coupling rest on a further run, with no atom moved and the spins started along c. All the others leave it out.", "The hull is built from a list of measured and predicted phases of these elements, in the same method. Most of those were relaxed by a learned potential and then loosely by DFT, which in a few left the potential's cell as it was.", "A label such as Gd1 counts that element's sites, in the structure's order.", "The formation energy is relative to ferromagnetic hcp Gd, rhombohedral Sb and O₂ molecules.", "Our list of phases has no other structure of this formula, so none was compared.", "Its gap is called direct or indirect in the zone of the magnetic cell, which is twice as large as the crystal's primitive cell and folds its bands.", "r²SCAN can choose the wrong magnetic order, or give one to a crystal that really has none."], "values": {"formation_energy_eV_per_atom": -3.032, "energy_above_hull_meV_per_atom": 13, "cohesive_energy_eV_per_atom": 6.34, "band_gap_eV": 0.79, "gap_is_direct": false, "least_direct_gap_eV": 0.88, "density_g_per_cm3": 7.89, "volume_Å3_per_atom": 19.3, "magnetic_order": "antiferromagnetic", "kind_of_order_is_decided_in_this_method": true, "net_moment_μB_per_formula_unit": 0.0, "formation_energy_with_spin_orbit_eV_per_atom": -3.032, "band_gap_with_spin_orbit_eV": 0.79, "dimensions_of_bonding": 3, "is_polar": false, "nearest_neighbours_Å": {"Gd–O": 2.23, "Gd–Sb": 3.2}, "neighbours": {"Gd1": "4 O (2 at 2.28, 1 at 2.29 and 1 at 2.63 Å) and 4 Sb (2 at 3.41 and 2 at 3.44 Å)", "Gd2": "4 O (1 at 2.24, 2 at 2.30 and 1 at 2.46 Å) and 2 Sb at 3.20 Å [GdO₄, with angles of 84, 99, 117 and 175°]", "Gd3": "4 O (1 at 2.23, 2 at 2.28 and 1 at 2.34 Å) and 2 Sb at 3.26 Å [GdO₄, with angles of 83, 103, 118 and 168°]", "Sb": "8 Gd at 3.20 to 3.44 Å", "O1": "4 Gd (1 at 2.24, 2 at 2.28 and 1 at 2.63 Å)", "O2": "4 Gd (1 at 2.23, 2 at 2.28 and 1 at 2.29 Å)", "O3": "4 Gd (2 at 2.30, 1 at 2.34 and 1 at 2.46 Å)"}, "shortest_distances_of_other_pairs_Å": {"Gd–Gd": 3.54, "Sb–Sb": 3.91}, "lowest_mixture_of_other_formulas": [{"formula": "Gd2O3", "space_group": "Ia-3", "share_of_atoms": 0.714, "formation_energy_eV_per_atom": -3.722, "structure_is_from": "the Materials Project"}, {"formula": "GdSb", "space_group": "Fm-3m", "share_of_atoms": 0.286, "formation_energy_eV_per_atom": -1.351, "structure_is_from": "the Materials Project"}], "energy_above_that_mixture_meV_per_atom": 13}, "measured": ["Measured at an unlisted temperature: a = 13.272 Å, b = 3.897 Å, c = 11.878 Å and β = 118.40° (Wang et al., Journal of the American Chemical Society, 2010; COD 4102590). The relaxed volume is the same. In the measured cell, the relaxed fractional coordinates put every atom within 0.06 Å of its measured place.", "Measured: volume 19.30 Å³/atom (293 K, diffraction)."], "structure": {"cell": {"a": 13.265, "b": 3.913, "c": 11.856, "beta": 118.58}, "sites": [["Gd", "4i", 0.1195, 0, 0.4423], ["Gd", "4i", 0.1286, 0, 0.8995], ["Gd", "4i", 0.3442, 0, 0.7932], ["Sb", "4i", 0.3796, 0, 0.3188], ["O", "4i", 0.0632, 0, 0.1969], ["O", "4i", 0.3105, 0, 0.5903], ["O", "4i", 0.338, 0, 0.9869]], "relaxed_in": "r²SCAN", "before_relaxation": {"source": "a measured one from the Crystallography Open Database", "space_group": "C2/m", "cell": {"a": 13.272, "b": 3.897, "c": 11.878, "beta": 118.4}, "sites": [["Gd", "4i", 0.1197, 0, 0.4434], ["Gd", "4i", 0.1277, 0, 0.9003], ["Gd", "4i", 0.3433, 0, 0.7932], ["Sb", "4i", 0.381, 0, 0.319], ["O", "4i", 0.065, 0, 0.199], ["O", "4i", 0.3101, 0, 0.591], ["O", "4i", 0.3346, 0, 0.982]]}}, "notes_on_the_results": {"notes": ["Through its 4 O, Gd1 shares edges with 4 Gd, and corners with 4 Gd (Gd–O–Gd 103 to 119°). Through their 4 O, Gd2 and Gd3 each share edges with 2 Gd, and corners with 8 Gd (Gd–O–Gd 99 to 119°). That count leaves out Sb.", "The relaxed crystal is itself among the listed phases, one from the Materials Project, and the Materials Project or the COD lists a sample in its space group.", "At its size, the gap in r²SCAN is typically 20 to 40% too narrow, by our tests, and can be under half the real one."]}, "run_times": {"relaxation_and_ground_state": ["r²SCAN single point, 2 runs (14 atoms, spin-polarised): 13 s (36 k-points) and 48 s (160 k-points) on 4 vCPUs.", "r²SCAN single point, 44 runs (spin-polarised): from 9 s (14 atoms, 80 k-points, light settings) to 53 s (28 atoms, 80 k-points) on 16 vCPUs (AMD EPYC), summing to 12 min.", "r²SCAN relaxation (14 atoms, 80 k-points, spin-polarised, 5 steps): 28 s on 16 vCPUs (Intel Xeon).", "r²SCAN single point with band energies, 4 runs (28 atoms, spin-polarised): from 33 s (32 k-points, bands at 14 k-points) to 2.3 min (80 k-points, bands at 145 k-points) on 16 vCPUs (AMD EPYC), summing to 4.8 min.", "r²SCAN+SOC single point with band energies (28 atoms, 32 k-points, bands at 14 k-points): 27 min on 16 vCPUs (AMD EPYC).", "Together these used 12 vCPU-hours."]}}